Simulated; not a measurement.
{"formula": "Y3Cu3Sb4", "space_group": "I-43d", "property": "point defect", "of": {"defect": "Y vacancy"}, "method": {"name": "r²SCAN supercell at one k-point, searched from several starting structures in PBEsol, corrected for its size, and set against HSE06's band edges", "program": "VASP 6.6.1, with our DFT code for the band edges and the permittivity, and pydefect 0.10.1 for the correction"}, "notes": ["Charges from +1 to −3 were calculated, in a supercell of 60 atoms whose images lie 9.6 Å apart. There, at one mean-value k-point, away from Γ, VASP relaxed 23 defect structures with PBEsol, and then, with r²SCAN, the best at each charge that the defect held. A relaxation stops, often at its first step in the second functional, once it is predicted to gain under 4 meV more in the first or 8 meV in the second, and that gain is counted. One that runs out of steps may have up to 50 meV left. The size correction (after Kumagai and Oba) uses a static permittivity of 28, from our DFT code's perturbation theory with r²SCAN. That functional gives this crystal a direct gap of only 0.48 eV, so the permittivity is a rough one, from a coarse k-mesh that avoids the points of high symmetry.", "At a charge of −1 or above, the vacancy's holes can bond the anions around it in many ways. So further starting structures brought those anions together, or moved one towards the empty site. The most promising new structures, if any, were also relaxed in r²SCAN, and count where it finds them clearly lower. A still lower one isn't ruled out.", "Only the nearest neighbours are listed, so longer bonds may be left out."], "caution": "Some of these results are doubtful; see the notes after them.", "values": {"host_band_gap_eV": 0.63, "stable_charges": [0, -1, -3], "transition_levels": [{"charges": "0/-1", "above_valence_band_eV": 0.01, "below_conduction_band_eV": 0.61, "kind": "shallow acceptor"}, {"charges": "-1/-3", "above_valence_band_eV": 0.24, "below_conduction_band_eV": 0.39}], "formation_energy_with_fermi_level_at_valence_band_top_eV": {"0": 1.91, "-1": 1.92, "-3": 2.4}, "formation_energy_with_fermi_level_in_mid_gap_eV": 1.46, "growth_for_these_energies": {"favours_the_defect": "most", "chemical_potentials_from_elements_at_0_K_eV": {"Y": -2.8}, "in_equilibrium_with": ["the phases into which the crystal would decompose, in its place", "elemental Cu", "solid YSb from the Materials Project", "solid YCuSb₂ from the Materials Project"]}}, "structure": {"cell": {"a": 9.569}, "sites": [["Y", "12a", 0.375, 0, 0.25], ["Cu", "12b", 0.875, 0, 0.25], ["Sb", "16c", 0.0782, 0.0782, 0.0782]], "relaxed_in": "r²SCAN", "starting_structure": "a calculated one from the Materials Project"}, "ground_state": {"method": "r²SCAN", "program": "our DFT code", "energy_above_hull_meV_per_atom": 8, "magnetic_order": "none"}, "notes_on_the_results": {"notes": ["Aligned by the mean electrostatic potential, HSE06's valence-band top lies 0.18 eV below r²SCAN's, and its conduction-band bottom 0.02 eV above r²SCAN's, whose gap is 0.44 eV with the supercell's settings. These values leave out spin–orbit coupling, which narrows the ground state's gap by 0.09 eV. Unless it is said below, a deep level stays put while those edges move, so its depth changes by that edge's shift.", "The level (0/−1) is shallow: no deeper state of its hole was found by a search that began in PBEsol, and a hydrogen-like model with a calculated band mass of 0.74 free-electron masses binds it by roughly 0.013 eV. The level (−1/−3) takes more than one electron at once (negative U), and there the charge −2 lies 0.12 eV higher by a hydrogen-like estimate.", "At a charge of −3, its 4 nearest Cu (at first 2.93 Å away) move about 0.05 Å inwards, and its 8 nearest Sb (at first 3.26 to 3.37 Å away) move by under 0.05 Å on average. At a charge of −1, one Sb atom nearby moves 1.0 Å towards the site, and then has 3 Cu at 2.54 to 2.68 Å and 2 Y at 3.04 Å.", "These energies put the crystal 8 meV per atom above its competing phases of other formulas, which is within the functional's error, so it is taken as level with them, which narrows the chemical potentials' range or fixes them.", "With the Fermi level at the valence-band top, the formation energy is 3.01 eV at a charge of +1. By these runs that charge is never stable, and in a larger cell the defect may not keep it.", "The remaining notes are on the crystal's structure and ground state.", "In r²SCAN, a gap as narrow as this crystal's is often half the real one, or less."], "on_the_method": {"known_error": "This sort of defect wasn't checked systematically, but donors' levels deeper than 0.1 eV were 0.4 eV from measured ones on average, and anion vacancies' 0.6 eV; formation energies were 0.5 eV off for Schottky and Frenkel pairs, nearly all in halides, and a like calculation of neutral oxygen vacancies was 0.8 eV off."}}, "run_times": {"this_property": ["Our DFT code, r²SCAN single point (20 atoms, 3×3×3 k-mesh): 8 s on 4 vCPUs (Intel Xeon 6975P-C).", "Our DFT code, HSE06 single point with band energies (20 atoms, 32 k-points, bands at 1 k-point): 2.5 min on 16 vCPUs (AMD EPYC).", "Our DFT code, r²SCAN single point with band energies (20 atoms, 4×4×4 k-mesh, bands at 4 k-points): 22 s on 4 vCPUs (AMD EPYC).", "Our DFT code, r²SCAN DFPT permittivity and Born charges with their ground state (20 atoms, 3×3×3 k-mesh): 4.9 min on 16 vCPUs (AMD EPYC).", "Our DFT code, r²SCAN DFPT Γ-point phonons with their ground state (20 atoms, 3×3×3 k-mesh): 21 min on 16 vCPUs (AMD EPYC).", "pydefect, finite-size charge corrections, 25 runs: 2 to 4 s each on 4 vCPUs (AMD EPYC), summing to 70 s.", "Its runs, timed or not, include those on the perfect crystal, and any on an element, but not those behind its hull of competing phases."]}}